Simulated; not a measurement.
{"formula": "Mg2Ni2RuZn5", "space_group": "P4/mbm", "property": "plasma frequency and Fermi velocity", "method": {"name": "r²SCAN", "program": "The DFT code and BoltzTraP2 26.3.1", "known_error": "In our tests on 28 metals, its plasma frequencies missed the measured ones by 13% in the median and were mostly too high, most of all in the magnets Fe and FeSn, at 1.7 and 2.6 times the measured."}, "notes": ["BoltzTraP2 interpolated the bands from 1224 irreducible k-points. The sums over the Fermi surface are at 300 K, without spin–orbit coupling. The plasma frequency is Drude's, unscreened. All electrons are taken to have one mean free path λ, which isn't calculated. Correlations that make electrons heavier are left out.", "These are the figures of the magnetic order that is given, and can change much with that order.", "The remaining notes are on the crystal's structure and ground state.", "r²SCAN can give a metal moments that are too large, or that the real one lacks, and can choose the wrong order."], "caution": "The crystal's structure or ground state is in some doubt; see the notes after the results.", "structure": {"cell": {"a": 8.587, "c": 3.821}, "sites": [["Mg", "4g", 0.1766, 0.6766, 0], ["Ni", "4g", 0.3818, 0.8818, 0], ["Ru", "2a", 0, 0, 0], ["Zn", "2c", 0, 0.5, 0.5], ["Zn", "8j", 0.0691, 0.2034, 0.5]], "relaxed_in": "r²SCAN", "starting_structure": "a calculated one from the Alexandria database"}, "values": {"plasma_frequency_eV": 4.04, "rms_fermi_velocity_1e5_m_per_s": 5.66, "resistivity_times_mean_free_path_1e-16_ohm_m2": 18.0, "lowest_plasma_frequency_eV": 3.02, "highest_plasma_frequency_eV": 5.53, "resistivity_times_mean_free_path_along_best_axis_1e-16_ohm_m2": 9.96, "resistivity_times_mean_free_path_along_worst_axis_1e-16_ohm_m2": 30.3, "spin_polarisation_of_current_percent": 22}, "ground_state": {"method": "r²SCAN", "program": "dft", "energy_above_hull_meV_per_atom": 52, "magnetic_order": "ferromagnetic"}, "notes_on_the_results": {"notes": ["The plasma frequency is 3.02 eV in the ab plane and 5.53 along c, with a root mean square of 4.04.", "The resistivity times λ is 30.3 × 10⁻¹⁶ Ω m² in the ab plane and 9.96 along c, with a harmonic mean of 18.0.", "The mean plasma frequency is 3.15 eV for the majority spin and 2.52 eV for the minority spin, which add in squares. In these sums the two spins have 0.15 and 0.12 states per eV and atom, with root-mean-square velocities of 5.92 and 5.31 × 10⁵ m/s. With one relaxation time, the current's spin polarisation is 22%, in favour of the majority spin.", "The remaining notes are on the crystal's structure and ground state.", "The ground state leaves out spin–orbit coupling, which is strong on Ru, and can change or remove the moments, and with them the order and any gap."]}, "run_times": {"this_property": ["r²SCAN single point with band energies, 12 runs (20 atoms, 288 k-points, spin-polarised): from 47 s (bands at 408 k-points) to 3.7 min (bands at 320 k-points) on 16 vCPUs, summing to 23 min.", "BoltzTraP2, band interpolation and Boltzmann transport, 5 runs (20 atoms): from 9 s (18 bands, 90 irreducible k-points) to 19 s (18 bands, 1,224 irreducible k-points) on 4 vCPUs (Intel Xeon), summing to 65 s.", "Together these used 6.1 vCPU-hours."]}}